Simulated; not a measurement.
{"material": "amorphous SiO₂/largely crystalline HfO₂ with an oxide layer of 50% Ba and 50% Th", "family": "dipole layers between amorphous silica and largely crystalline hafnia", "design": {"dopant": "Ba", "codopant": "Th", "share": 50}, "added_cations_1e14_per_cm2": {"Ba": 3.63, "Th": 3.63}, "method": "Learned potentials made this structure. NEP89 quenched the two films, and PET-MAD relaxed them, and then, with every mass set to 25 u, melted the middle of the stack at 5000 K, held it at 3200 K for 4.5 ps, cooled it to 1400 K in 9 ps and then to 100 K, and relaxed it. r²SCAN at 500 eV (PAW, Γ point, dipole correction) then relaxed it for up to 12 steps, towards 0.12 eV/Å. Atoms tagged 0 stayed where the potentials put them, and those tagged 2 moved as one body. The undoped stacks' and crystalline oxides' values were calculated beforehand in the DFT code, with the same PAW files. A threshold shift is the vacuum step of a blank, which is the same stack with a layer of HfO₂, less this stack's.", "check_against_measurements": "This method missed its check: for six elements, differences between mean shifts were 0.32 V off, where 0.25 was allowed and predicting no change gives 0.44. That supports a large change's direction, and not its size. The other quantities are unchecked. No measured shift was compared for Ba. No measured shift was compared for Th.", "limits": "There is no silicon channel, gate metal or fixed charge, and the layer was put at the interface by hand. The potentials have no explicit long-range electrostatics. PET-MAD's energies favour large dipoles more than r²SCAN's do, so it probably exaggerates differences between layers. The slab's free faces can set its gap. The melt's height is fixed by an assumed volume for each oxide, which the added thickness mostly repeats.", "note": "This is one small glass. Its step scatters from glass to glass by 0.6 to 1.2 V, depending on the layer, so only the mean of many is a prediction. A state's shares are as the DFT code divides it among the atoms, and another division would give other shares.", "zero_of_the_shifts": "The blank only adds HfO₂ to HfO₂, which should shift nothing, yet its vacuum step lies 0.26 ± 0.05 V from that of the stack with no layer, for an unknown cause. So the zero of these shifts is unsure by about that much, and those from the blank were mostly more negative than the measured ones.", "threshold_shift_of_all_cells_V": {"mean": -1.018, "standard_error": 0.074, "cells": 128, "mean_from_the_stack_with_no_layer": -0.753}, "r2SCAN": {"vacuum_step_hafnia_less_silica_eV": -0.665, "slab_gap_eV": 2.964, "highest_filled_state_shares": {"O": 0.94, "Si": 0.06, "Hf": 0.0, "Th": 0.0, "Ba": 0.0}, "lowest_empty_state_shares": {"O": 0.21, "Si": 0.03, "Hf": 0.0, "Th": 0.77, "Ba": 0.0}, "threshold_shift_V": -1.196, "largest_force_left_eV_per_angstrom": 0.142, "dopants": {"Ba": {"effective_coordination_number": 5.44, "oxygen_bond_angstrom": 2.72, "share_of_its_oxygens_on_Si": 0.53, "share_of_its_oxygens_on_Hf": 0.47}, "Th": {"effective_coordination_number": 5.58, "oxygen_bond_angstrom": 2.321, "share_of_its_oxygens_on_Si": 0.38, "share_of_its_oxygens_on_Hf": 0.62}}, "Si_O_Si_bridges": 40, "oxygens_on_one_Si": 15, "O_O_bonds": 0}, "structure_from_the_learned_potentials": {"cell_angstrom": [10.5, 10.5, 29.0], "elements": "O O O O Si O Si O O O O O Si O O Si Si Si O Si Si O O O Si O Si O O Si O O O Si O O O O O Si Si O O Si O O O O O Si Si O O O O O O Si Si O Si O O O Si Si O O Si O O Si O Hf Hf O O O O O O O O O O O O Hf O O Hf Hf O O O Hf Hf O O Hf O Hf Hf O Hf Hf Hf Hf O O Hf O Hf O O O O O O O O O O Hf O O O O Hf Hf Hf Hf O O O O Hf O Hf O O Hf O O Th O O O Ba Ba Th O Th Ba O O O O Ba O O O O Th", "tags": "01001111001000010100011011110001001000001110110010001011111100011010110121211222221112211222122211121112112111222212111121112122211212222221211111111111111111111111", "positions_angstrom": [[7.958, 3.794, 7.436], [6.11, 8.396, 9.802], [5.118, 6.359, 5.136], [9.864, 5.05, 5.885], [2.899, 9.7, 9.34], [0.65, 2.891, 9.494], [2.203, 5.428, 12.311], [5.692, 0.902, 11.669], [9.252, 0.925, 7.587], [0.346, 1.408, 5.454], [3.218, 3.865, 9.091], [6.62, 9.999, 7.45], [1.799, 3.466, 8.398], [5.679, 4.941, 7.225], [5.818, 0.955, 5.277], [0.243, 6.835, 11.828], [1.825, 1.175, 6.132], [6.948, 3.955, 15.182], [1.164, 7.209, 6.343], [4.845, 2.131, 5.828], [5.746, 4.946, 5.592], [5.146, 5.832, 9.679], [6.693, 3.547, 9.507], [1.703, 10.051, 6.137], [0.927, 1.39, 10.236], [2.102, 9.688, 13.246], [6.29, 6.826, 10.214], [3.421, 4.891, 11.397], [5.318, 7.782, 7.466], [0.31, 5.913, 6.917], [3.46, 8.271, 5.791], [2.523, 6.479, 9.436], [8.858, 8.914, 8.616], [5.643, 9.071, 8.399], [3.03, 9.057, 10.803], [2.117, 8.838, 8.216], [7.311, 4.863, 5.127], [4.976, 3.59, 5.076], [1.847, 2.175, 7.42], [2.095, 8.552, 6.618], [9.149, 7.408, 9.163], [7.723, 9.948, 12.405], [7.622, 0.422, 9.792], [9.296, 1.217, 5.958], [10.082, 7.203, 13.196], [2.356, 4.943, 13.781], [4.357, 10.012, 8.717], [9.771, 6.56, 7.942], [7.819, 6.511, 9.604], [6.4, 3.652, 7.909], [5.002, 7.804, 5.866], [8.697, 2.614, 5.382], [10.105, 7.478, 10.491], [8.28, 0.032, 5.408], [10.178, 0.388, 9.925], [5.942, 4.426, 16.334], [4.258, 8.238, 13.085], [8.928, 0.018, 8.921], [7.235, 0.645, 11.414], [1.953, 7.168, 12.167], [6.719, 10.214, 5.813], [3.318, 1.574, 5.554], [5.481, 2.404, 7.338], [6.327, 6.643, 11.828], [7.18, 5.811, 12.969], [8.514, 4.124, 5.94], [2.261, 0.69, 9.617], [6.064, 8.851, 5.188], [3.551, 5.402, 9.775], [7.531, 6.941, 14.053], [1.253, 4.799, 7.649], [2.888, 8.635, 12.36], [6.361, 2.522, 22.101], [9.19, 9.446, 19.763], [7.826, 2.52, 23.493], [10.462, 8.906, 15.301], [10.348, 2.567, 18.254], [1.108, 6.022, 22.104], [1.108, 9.527, 22.1], [1.111, 2.525, 22.11], [9.084, 9.535, 21.903], [3.872, 7.776, 23.86], [2.69, 3.444, 18.479], [5.196, 9.895, 17.941], [10.136, 6.043, 18.23], [6.678, 4.268, 23.923], [3.835, 9.536, 21.904], [9.268, 9.808, 16.587], [2.839, 0.649, 19.253], [3.87, 4.274, 23.87], [5.248, 7.77, 22.394], [7.831, 6.019, 23.492], [8.511, 7.828, 16.637], [1.433, 7.775, 23.912], [9.086, 2.523, 21.911], [5.242, 0.772, 22.393], [6.277, 4.236, 18.44], [8.49, 4.506, 15.365], [10.387, 7.74, 20.272], [10.492, 0.775, 22.395], [5.081, 7.819, 20.255], [3.89, 2.313, 19.596], [4.121, 9.715, 19.683], [6.684, 7.77, 23.919], [3.892, 6.213, 19.774], [6.085, 0.913, 16.692], [7.831, 9.524, 23.489], [0.941, 4.285, 18.369], [5.199, 0.813, 20.35], [10.276, 4.234, 20.197], [2.58, 6.022, 23.489], [6.358, 9.522, 22.104], [2.579, 2.524, 23.498], [9.118, 4.274, 23.867], [5.295, 7.922, 15.795], [1.426, 0.772, 23.922], [2.954, 8.173, 18.893], [0.05, 9.311, 18.176], [9.815, 0.811, 20.29], [7.508, 5.821, 18.153], [9.118, 0.772, 23.868], [1.493, 7.091, 16.584], [4.891, 4.294, 20.132], [8.775, 6.009, 19.756], [6.675, 0.772, 23.918], [5.252, 2.351, 18.072], [3.868, 0.775, 23.866], [1.43, 4.276, 23.924], [10.496, 7.775, 22.391], [9.011, 2.636, 19.768], [1.09, 7.535, 18.524], [10.494, 4.272, 22.398], [7.872, 2.766, 17.97], [9.085, 6.025, 21.907], [9.122, 7.776, 23.86], [3.838, 6.02, 21.907], [2.579, 9.527, 23.488], [3.835, 2.527, 21.912], [5.243, 4.269, 22.398], [7.67, 4.222, 20.053], [6.359, 6.018, 22.108], [9.313, 2.881, 16.473], [4.938, 5.973, 18.138], [7.188, 2.353, 15.42], [9.945, 6.598, 15.479], [1.996, 5.837, 19.34], [1.102, 1.721, 11.769], [7.992, 10.101, 18.286], [10.164, 0.051, 13.242], [2.733, 9.531, 15.941], [8.649, 3.675, 10.485], [7.869, 7.834, 19.757], [6.204, 8.962, 14.04], [3.728, 2.171, 12.13], [0.675, 5.251, 11.636], [0.35, 4.269, 16.408], [6.375, 4.568, 13.74], [8.218, 1.996, 11.69], [3.772, 5.685, 15.75], [7.366, 10.069, 15.734], [8.317, 5.036, 12.07], [9.848, 1.121, 15.784], [4.875, 0.428, 15.285], [6.524, 7.895, 17.792]]}, "structure_after_r2SCAN": {"cell_angstrom": [10.5, 10.5, 29.0], "elements": "O O O O Si O Si O O O O O Si O O Si Si Si O Si Si O O O Si O Si O O Si O O O Si O O O O O Si Si O O Si O O O O O Si Si O O O O O O Si Si O Si O O O Si Si O O Si O O Si O Hf Hf O O O O O O O O O O O O Hf O O Hf Hf O O O Hf Hf O O Hf O Hf Hf O Hf Hf Hf Hf O O Hf O Hf O O O O O O O O O O Hf O O O O Hf Hf Hf Hf O O O O Hf O Hf O O Hf O O Th O O O Ba Ba Th O Th Ba O O O O Ba O O O O Th", "tags": "01001111001000010100011011110001001000001110110010001011111100011010110121211222221112211222122211121112112111222212111121112122211212222221211111111111111111111111", "positions_angstrom": [[7.958, 3.794, 7.436], [6.132, 8.418, 9.778], [5.118, 6.359, 5.136], [9.864, 5.05, 5.885], [2.886, 9.71, 9.33], [0.687, 2.911, 9.512], [2.144, 5.255, 12.192], [5.677, 0.723, 11.893], [9.252, 0.925, 7.587], [0.346, 1.408, 5.454], [3.261, 3.879, 8.951], [6.62, 9.999, 7.45], [1.799, 3.466, 8.398], [5.679, 4.941, 7.225], [5.818, 0.955, 5.277], [0.19, 6.744, 11.816], [1.825, 1.175, 6.132], [6.46, 4.292, 15.034], [1.164, 7.209, 6.343], [4.845, 2.131, 5.828], [5.746, 4.946, 5.592], [5.117, 5.836, 9.582], [6.679, 3.549, 9.502], [1.703, 10.051, 6.137], [0.993, 1.416, 10.244], [1.943, 9.469, 13.266], [6.261, 6.828, 10.091], [3.386, 4.804, 11.279], [5.318, 7.782, 7.466], [0.31, 5.913, 6.917], [3.46, 8.271, 5.791], [2.485, 6.454, 9.413], [8.858, 8.914, 8.616], [5.643, 9.071, 8.399], [2.874, 9.035, 10.78], [2.117, 8.838, 8.216], [7.311, 4.863, 5.127], [4.976, 3.59, 5.076], [1.847, 2.175, 7.42], [2.095, 8.552, 6.618], [9.132, 7.4, 9.148], [7.806, 9.873, 12.31], [7.59, 0.44, 9.794], [9.296, 1.217, 5.958], [10.0, 7.108, 13.165], [2.364, 4.646, 13.614], [4.357, 10.012, 8.717], [9.771, 6.56, 7.942], [7.787, 6.493, 9.512], [6.4, 3.652, 7.909], [5.002, 7.804, 5.866], [8.697, 2.614, 5.382], [10.063, 7.417, 10.488], [8.28, 0.032, 5.408], [10.153, 0.474, 9.968], [5.467, 4.909, 16.117], [4.201, 8.126, 12.899], [8.922, 0.037, 8.946], [7.205, 0.608, 11.437], [1.89, 7.012, 12.147], [6.719, 10.214, 5.813], [3.318, 1.574, 5.554], [5.481, 2.404, 7.338], [6.257, 6.734, 11.687], [7.011, 5.883, 12.833], [8.514, 4.124, 5.94], [2.225, 0.68, 9.517], [6.064, 8.851, 5.188], [3.535, 5.369, 9.698], [7.351, 7.044, 13.899], [1.253, 4.799, 7.649], [2.78, 8.524, 12.31], [5.875, 3.039, 21.85], [8.695, 9.945, 19.496], [7.34, 3.037, 23.243], [9.854, 9.237, 15.089], [9.939, 3.034, 18.041], [0.622, 6.54, 21.854], [0.623, 10.044, 21.85], [0.625, 3.042, 21.86], [8.598, 10.052, 21.653], [3.386, 8.293, 23.609], [2.245, 3.964, 18.227], [4.579, 10.362, 17.688], [9.629, 6.533, 17.959], [6.192, 4.785, 23.672], [3.349, 10.054, 21.654], [8.642, 10.229, 16.306], [2.308, 1.197, 19.102], [3.385, 4.791, 23.62], [4.762, 8.288, 22.144], [7.345, 6.536, 23.242], [7.798, 8.311, 16.287], [0.948, 8.292, 23.662], [8.601, 3.04, 21.661], [4.756, 1.29, 22.142], [5.807, 4.73, 18.22], [8.011, 4.794, 15.207], [9.911, 8.251, 20.028], [10.006, 1.292, 22.145], [4.574, 8.326, 19.991], [3.414, 2.835, 19.386], [3.567, 10.242, 19.481], [6.198, 8.287, 23.668], [3.389, 6.703, 19.538], [5.441, 1.386, 16.454], [7.345, 10.041, 23.239], [0.492, 4.777, 18.126], [4.713, 1.309, 20.095], [9.802, 4.748, 19.941], [2.095, 6.54, 23.239], [5.872, 10.039, 21.854], [2.093, 3.041, 23.248], [8.632, 4.791, 23.616], [4.872, 8.344, 15.584], [0.941, 1.289, 23.672], [2.425, 8.701, 18.667], [-0.517, 9.734, 17.867], [9.324, 1.307, 20.03], [7.02, 6.32, 17.935], [8.632, 1.289, 23.618], [1.04, 7.501, 16.398], [4.41, 4.81, 19.906], [8.286, 6.497, 19.52], [6.189, 1.29, 23.668], [4.798, 2.855, 17.882], [3.383, 1.292, 23.616], [0.944, 4.793, 23.674], [10.01, 8.292, 22.14], [8.551, 3.14, 19.522], [0.592, 8.018, 18.301], [10.009, 4.789, 22.148], [7.456, 3.291, 17.727], [8.599, 6.542, 21.656], [8.637, 8.293, 23.61], [3.352, 6.537, 21.656], [2.094, 10.044, 23.238], [3.35, 3.044, 21.662], [4.757, 4.786, 22.148], [7.185, 4.711, 19.836], [5.873, 6.535, 21.857], [8.93, 3.266, 16.273], [4.43, 6.458, 17.901], [6.542, 2.699, 15.214], [9.415, 6.954, 15.401], [1.492, 6.335, 19.128], [1.258, 1.736, 11.763], [7.459, 10.566, 18.041], [10.125, 0.212, 13.08], [2.295, 9.951, 15.902], [8.625, 3.668, 10.492], [7.399, 8.32, 19.535], [6.074, 9.035, 13.837], [3.84, 2.295, 12.766], [0.575, 5.146, 11.573], [-0.078, 4.704, 16.161], [5.995, 4.779, 13.52], [8.127, 1.994, 11.716], [3.282, 6.173, 15.489], [6.709, 10.548, 15.461], [8.182, 5.042, 12.065], [9.342, 1.498, 15.533], [4.047, 1.202, 15.165], [5.959, 8.37, 17.632]]}, "run_times": ["melt and quench of 2 cells with the learned potential PET-MAD, 64 runs (164 atoms): 2,105 to 6,146 s each on 4 vCPUs (AMD EPYC, Intel Xeon).", "r²SCAN relaxation, 128 runs (164 atoms): 163 to 2,644 s each on 16 vCPUs (AMD EPYC, Intel Xeon).", "HSE06 single point, 4 runs (164 atoms): 470 to 730 s each on 16 vCPUs (AMD EPYC, Intel Xeon)."]}